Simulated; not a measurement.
{"formula": "Y12Ni6Te", "space_group": "Im-3", "property": "optical response and colour of a metal", "method": {"name": "r²SCAN", "program": "dft", "known_error": "In our tests on 21 metals, its reflectance near 633 nm missed the measured one by 4 percentage points in the median, but by 19 to 28 in copper, TiN and AuAl₂, and in an earlier test by 38 in VN."}, "notes": ["The spectrum is that of independent particles, without local fields or spin–orbit coupling. The free electrons' damping isn't calculated, but taken as 0.1 eV. The transitions between bands are smeared by 0.1 eV, and their lifetimes, which would smooth peaks and dips, are left out.", "A reflectance is a flat surface's at normal incidence, and the colour is that of its mirror reflection in daylight. They and ε are means over polarisations. The film is free-standing and has that mean ε, and the sunlight is AM1.5G. The sphere is far smaller than the wavelength, and a value for a range is a mean over photon energy. The dip is the lowest clear local minimum from 390 to 750 nm, and its place is only rough.", "The lowest plasmon is taken as the first energy at which ε₁ rises through zero with an ε₂ under 2, or under 5 if that zero is sharp. The strongest peak of energy loss can lie far higher. Over 8 eV ε₁ often grazes zero, so the plasmon can be many eV wide, and another zero could have counted. Its energy hasn't been tested against measurement."], "values": {"unscreened_plasma_energy_of_free_electrons_eV": 1.45, "lowest_plasmon_eV": 12.87, "interband_onset_eV": null, "reflectance_percent": {"450 nm": 52, "550 nm": 49, "633 nm": 49, "650 nm": 49}, "permittivity_at_633_nm": {"ε1": 2.2, "ε2": 17}, "dip_in_reflectance": {"wavelength_nm": 720, "reflectance_percent": 47}, "interband_ε2": {"0.5 eV": 45, "0.75 eV": 46, "1 eV": 34, "1.25 eV": 37, "1.5 eV": 17, "2 eV": 17, "3 eV": 12, "5 eV": 5.4}, "colour_CIELAB": {"L*": 75, "a*": 0, "b*": -3, "C*": 3}, "sunlight_absorbed_by_an_opaque_piece_percent": 46, "daylight_through_a_10_nm_film_percent": 26, "absorption_of_a_small_sphere_in_water_um2_per_um3": {"400 to 700 nm": 16, "700 to 1350 nm": 6.2}, "mean_interband_ε2_from_800_to_2500_nm": 36}, "structure": {"cell": {"a": 9.772}, "sites": [["Y", "24g", 0, 0.1888, 0.3094], ["Ni", "12e", 0.1234, 0, 0.5], ["Te", "2a", 0, 0, 0]], "relaxed_in": "r²SCAN", "starting_structure": "a calculated one from the Alexandria database"}, "ground_state": {"method": "r²SCAN", "program": "dft", "energy_above_hull_meV_per_atom": 13, "magnetic_order": "none"}, "notes_on_the_results": {"notes": ["The mean ε₁ first rises through zero at 0.30 eV, but with an ε₂ of 59 that is too damped to count as a plasmon. The lowest zero that is sharp, or has little loss, is the plasmon at 12.87 eV.", "The mean ε₂ of the transitions between bands is already over 1 at 0.3 eV, the lowest energy that is looked at, so no onset is given. A clear window, in which it stays under 1 just above the plasmon, is looked for only where the plasmon lies under 5 eV.", "The absorption of a small sphere of it in water has no strong, clear peak between 0.5 and 5 eV, but rises to 89 μm² per μm³ by 5 eV. The sphere's plasmon needs ε₁ near −3.5 and a small ε₂."]}, "run_times": {"this_property": ["r²SCAN single point with independent-particle optics (19 atoms, 5×5×5 k-mesh, 348 bands, k·p interpolation between the k-points): 2.6 min on 4 vCPUs (AMD EPYC)."]}}